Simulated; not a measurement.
{"formula": "Y4RuGe8", "space_group": "Pmm2", "property": "Bader charges", "method": {"name": "r²SCAN, with Bader's analysis of the density", "program": "our DFT code", "known_error": "In our tests on over 100 crystals, our DFT code's and VASP's mean charges of an element differed by 0.01 e in the median, and by about 0.3 e at most, in perchlorates, where our DFT code's match a calculation with all the electrons."}, "notes": ["Sites are numbered by element in the order of the structure's list, and are given only where an element's atoms differ by 0.05 e or more.", "A Bader charge is not an oxidation state: in a salt it's usually smaller, and in an alloy it also counts how the atoms share the space.", "Our own script averages the atoms' charges, and gives any maximum of the density on a bond between two like atoms of a non-metal or metalloid to those atoms.", "Electrons between the atoms, as in an electride, count as an atom's unless the density has a maximum there."], "structure": {"cell": {"a": 3.971, "b": 4.147, "c": 16.412}, "sites": [["Y", "1a", 0, 0, 0], ["Y", "1b", 0, 0.5, 0.4899], ["Y", "1c", 0.5, 0, 0.2064], ["Y", "1d", 0.5, 0.5, 0.7008], ["Ru", "1a", 0, 0, 0.7874], ["Ge", "1a", 0, 0, 0.3516], ["Ge", "1a", 0, 0, 0.6395], ["Ge", "1b", 0, 0.5, 0.153], ["Ge", "1b", 0, 0.5, 0.8653], ["Ge", "1c", 0.5, 0, 0.5425], ["Ge", "1c", 0.5, 0, 0.8678], ["Ge", "1d", 0.5, 0.5, 0.0533], ["Ge", "1d", 0.5, 0.5, 0.3452]], "relaxed_in": "r²SCAN", "starting_structure": "a calculated one from the Alexandria database"}, "values": {"mean_charges_e": {"Y": 1.66, "Ru": -0.97, "Ge": -0.71}, "charges_of_unlike_sites_e": {"Y1": 1.63, "Y2": 1.64, "Y3": 1.64, "Y4": 1.73, "Ge1": -0.66, "Ge2": -0.95, "Ge3": -0.96, "Ge4": -0.31, "Ge5": -0.92, "Ge6": -0.24, "Ge7": -0.97, "Ge8": -0.67}, "mean_basin_volumes_Å3": {"Y": 15.7, "Ru": 20.1, "Ge": 23.4}}, "ground_state": {"method": "r²SCAN", "program": "our DFT code", "energy_above_hull_meV_per_atom": 72, "magnetic_order": "none"}, "run_times": {"this_property": ["Our DFT code, r²SCAN single point with Bader charges (13 atoms, 324 k-points): 34 s on 16 vCPUs (Intel Xeon)."]}}